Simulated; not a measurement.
{"formula": "AgBrF5", "space_group": "P-1", "property": "Bader charges", "method": {"name": "r²SCAN+rVV10, with Bader's analysis of the density", "program": "our DFT code", "known_error": "In our tests on over 100 crystals, our DFT code's and VASP's mean charges of an element differed by 0.01 e in the median, and by about 0.3 e at most, in perchlorates, where our DFT code's match a calculation with all the electrons."}, "notes": ["Sites are numbered by element in the order of the structure's list, and are given only where an element's atoms differ by 0.05 e or more.", "A Bader charge is not an oxidation state: in a salt it's usually smaller, and in an alloy it also counts how the atoms share the space.", "Our own script averages the atoms' charges, and gives any maximum of the density on a bond between two like atoms of a non-metal or metalloid to those atoms.", "The remaining notes are on the crystal's structure and ground state.", "Without a U, the gap in r²SCAN+rVV10 of a compound with moments on an open d shell can be several times too narrow.", "r²SCAN+rVV10 can choose the wrong magnetic order, or give one to a crystal that really has none."], "caution": "The crystal's structure or ground state is in some doubt; see the notes after the results.", "structure": {"cell": {"a": 5.285, "b": 5.997, "c": 6.941, "alpha": 92.3, "beta": 98.66, "gamma": 98.71}, "sites": [["Ag", "1a", 0, 0, 0], ["Ag", "1f", 0.5, 0, 0.5], ["Br", "2i", 0.2485, 0.5328, 0.7551], ["F", "2i", 0.2191, 0.4096, 0.9918], ["F", "2i", 0.2847, 0.8424, 0.8831], ["F", "2i", 0.2392, 0.0484, 0.2628], ["F", "2i", 0.2878, 0.6632, 0.4985], ["F", "2i", 0.2204, 0.2437, 0.6461]], "relaxed_in": "r²SCAN+rVV10", "starting_structure": "a calculated one from the Alexandria database"}, "values": {"mean_charges_e": {"Ag": 1.3, "Br": 1.56, "F": -0.57}, "charges_of_unlike_sites_e": {"F1": -0.56, "F2": -0.57, "F3": -0.61, "F4": -0.58, "F5": -0.55}, "mean_basin_volumes_Å3": {"Ag": 15.6, "Br": 17.9, "F": 14.6}}, "ground_state": {"method": "r²SCAN+rVV10", "program": "our DFT code", "energy_above_hull_meV_per_atom": 26, "magnetic_order": "antiferromagnetic"}, "notes_on_the_results": {"notes": ["The remaining notes are on the crystal's structure and ground state.", "The crystal's relaxation moved far from the starting structure."]}, "run_times": {"this_property": ["Our DFT code, r²SCAN+rVV10 single point with Bader charges (28 atoms, 105 k-points, spin-polarised): 46 s on 16 vCPUs (AMD EPYC)."]}}